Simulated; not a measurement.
{"formula": "RbTl2WF6", "space_group": "C2/m", "property": "Bader charges", "method": {"name": "r²SCAN+U (U = 3 eV on W), with Bader's analysis of the density", "program": "our DFT code", "known_error": "In our tests on over 100 crystals, our DFT code's and VASP's mean charges of an element differed by 0.01 e in the median, and by about 0.3 e at most, in perchlorates, where our DFT code's match a calculation with all the electrons."}, "notes": ["A Bader charge is not an oxidation state: in a salt it's usually smaller, and in an alloy it also counts how the atoms share the space.", "Our own script averages the atoms' charges, and gives any maximum of the density on a bond between two like atoms of a non-metal or metalloid to those atoms.", "The values leave out spin–orbit coupling.", "The remaining notes are on the crystal's structure and ground state.", "The gap in r²SCAN+U may be too narrow, but a U on Mo or W can also open a gap in a crystal that is really a metal.", "The magnetic orders were compared without spin–orbit coupling, which is strong on W, and can change which is lowest.", "r²SCAN+U can choose the wrong magnetic order, or give one to a crystal that really has none."], "caution": "The crystal's structure or ground state is in some doubt; see the notes after the results.", "structure": {"cell": {"a": 10.871, "b": 6.162, "c": 6.82, "beta": 121.43}, "sites": [["Rb", "2a", 0, 0, 0], ["Tl", "4i", 0.2371, 0, 0.7165], ["W", "2d", 0, 0.5, 0.5], ["F", "4i", 0.2962, 0, 0.2058], ["F", "8j", 0.0766, 0.27, 0.3651]], "relaxed_in": "r²SCAN+U (U = 3 eV on W)", "starting_structure": "a calculated one from the Alexandria database"}, "values": {"mean_charges_e": {"Rb": 0.91, "Tl": 0.87, "W": 2.19, "F": -0.81}, "mean_basin_volumes_Å3": {"Rb": 25.3, "Tl": 31.0, "W": 13.8, "F": 15.6}}, "ground_state": {"method": "r²SCAN+U", "program": "our DFT code", "energy_above_hull_meV_per_atom": 40, "magnetic_order": "ferromagnetic", "kind_of_order_is_decided_in_this_method": false}, "notes_on_the_results": {"notes": ["The remaining notes are on the crystal's structure and ground state.", "The lowest calculated mixture of competing phases rests on the fitted energy of W, with which that metal's compounds are usually off by 0.1 eV for each of its atoms, and seldom by over 0.3. Alloys and other metal-rich compounds of W are left out in r²SCAN+U, and one of them might lower the mixture.", "The magnetic order is undecided, since the lowest states are too close to rank with confidence.", "The gap depends on the order: in r²SCAN+U and on the same k-points, another state, with opposed spins and no net moment, has a gap that is 0.07 eV wider."]}, "run_times": {"this_property": ["Our DFT code, r²SCAN+U single point with Bader charges (10 atoms, 200 k-points, spin-polarised): 21 s on 16 vCPUs (Intel Xeon)."]}}